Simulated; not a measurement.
{"material": "amorphous SiO₂/largely crystalline HfO₂ with an oxide layer of 50% Li and 50% Mg", "family": "dipole layers between amorphous silica and largely crystalline hafnia", "design": {"dopant": "Li", "codopant": "Mg", "share": 50}, "added_cations_1e14_per_cm2": {"Li": 3.63, "Mg": 3.63}, "method": "Learned potentials made this structure. NEP89 quenched the two films, and PET-MAD relaxed them, and then, with every mass set to 25 u, melted the middle of the stack at 5000 K, held it at 3200 K for 4.5 ps, cooled it to 1400 K in 9 ps and then to 100 K, and relaxed it. r²SCAN at 500 eV (PAW, Γ point, dipole correction) then relaxed it for up to 12 steps, towards 0.12 eV/Å. Atoms tagged 0 stayed where the potentials put them, and those tagged 2 moved as one body. The undoped stacks' and crystalline oxides' values were calculated beforehand in the DFT code, with the same PAW files. A threshold shift is the vacuum step of a blank, which is the same stack with a layer of HfO₂, less this stack's.", "check_against_measurements": "This method missed its check: for six elements, differences between mean shifts were 0.32 V off, where 0.25 was allowed and predicting no change gives 0.44. That supports a large change's direction, and not its size. The other quantities are unchecked. No measured shift was compared for Li.", "limits": "There is no silicon channel, gate metal or fixed charge, and the layer was put at the interface by hand. The potentials have no explicit long-range electrostatics. PET-MAD's energies favour large dipoles more than r²SCAN's do, so it probably exaggerates differences between layers. The slab's free faces can set its gap. The melt's height is fixed by an assumed volume for each oxide, which the added thickness mostly repeats.", "note": "This is one small glass. Its step scatters from glass to glass by 0.6 to 1.2 V, depending on the layer, so only the mean of many is a prediction. A state's shares are as the DFT code divides it among the atoms, and another division would give other shares.", "zero_of_the_shifts": "The blank only adds HfO₂ to HfO₂, which should shift nothing, yet its vacuum step lies 0.26 ± 0.05 V from that of the stack with no layer, for an unknown cause. So the zero of these shifts is unsure by about that much, and those from the blank were mostly more negative than the measured ones.", "threshold_shift_of_all_cells_V": {"mean": -0.678, "standard_error": 0.085, "cells": 128, "mean_from_the_stack_with_no_layer": -0.414}, "r2SCAN": {"vacuum_step_hafnia_less_silica_eV": -1.505, "slab_gap_eV": 4.055, "highest_filled_state_shares": {"O": 0.95, "Si": 0.04, "Hf": 0.0, "Mg": 0.01, "Li": 0.0}, "lowest_empty_state_shares": {"O": 0.45, "Si": 0.01, "Hf": 0.52, "Mg": 0.01, "Li": 0.02}, "threshold_shift_V": 0.451, "largest_force_left_eV_per_angstrom": 0.108, "dopants": {"Li": {"effective_coordination_number": 3.02, "oxygen_bond_angstrom": 1.932, "share_of_its_oxygens_on_Si": 0.5, "share_of_its_oxygens_on_Hf": 0.71}, "Mg": {"effective_coordination_number": 4.02, "oxygen_bond_angstrom": 2.013, "share_of_its_oxygens_on_Si": 0.79, "share_of_its_oxygens_on_Hf": 0.29}}, "Si_O_Si_bridges": 41, "oxygens_on_one_Si": 14, "O_O_bonds": 0}, "structure_from_the_learned_potentials": {"cell_angstrom": [10.5, 10.5, 28.0], "elements": "O Si O O O Si Si Si Si O O Si O O Si O O Si O O O Si O O O O O Si Si Si O O O O O Si O Si O Si O O O Si Si O O O Si Si O O Si O Si O O O O O O Si O O Si O O O O O O Si Hf O O Hf O Hf O Hf O O Hf O Hf O O O O O Hf Hf Hf O O Hf O O O Hf O Hf O Hf O O O O Hf Hf Hf Hf O Hf O O O Hf O O O O O Hf O Hf O O O O Hf O O O O Hf O O O O O Hf O O Mg Mg Li Mg Mg Li O O O O Li Li O O", "tags": "00010110100001111010110111100011010001011100000110011110100001100101011122221121112222111111222122112222111122111222211221212211111221112122221111111111111111", "positions_angstrom": [[9.705, 2.914, 5.525], [5.353, 4.503, 6.936], [2.316, 9.972, 6.05], [6.182, 3.804, 10.873], [0.91, 6.389, 7.866], [9.736, 5.361, 13.31], [5.228, 1.422, 16.689], [0.956, 6.766, 6.266], [2.588, 8.491, 10.979], [6.154, 0.969, 8.132], [7.594, 1.298, 5.963], [10.492, 2.656, 8.676], [0.578, 3.699, 7.58], [7.601, 8.922, 10.263], [5.656, 2.3, 11.192], [1.591, 7.499, 10.139], [2.448, 9.961, 10.264], [9.18, 1.547, 6.302], [5.302, 9.873, 10.113], [6.654, 5.392, 6.557], [1.047, 3.435, 12.042], [2.22, 9.827, 13.466], [1.204, 1.643, 9.053], [1.229, 0.52, 12.965], [9.541, 9.457, 12.803], [5.102, 2.367, 12.7], [9.068, 4.206, 12.378], [7.882, 5.614, 7.562], [3.874, 9.891, 6.586], [2.011, 6.292, 9.051], [8.701, 6.598, 13.485], [6.461, 6.342, 10.214], [5.508, 2.968, 6.419], [1.723, 8.588, 12.432], [10.183, 0.298, 5.952], [0.75, 9.684, 6.515], [4.953, 0.424, 5.884], [7.826, 7.335, 9.863], [9.308, 1.839, 7.9], [1.791, 4.87, 11.722], [10.481, 10.355, 10.596], [3.244, 5.004, 12.31], [0.666, 5.363, 5.443], [6.073, 1.426, 6.566], [3.725, 6.947, 6.749], [9.153, 5.271, 6.718], [5.13, 4.514, 8.557], [1.899, 5.022, 10.055], [9.983, 3.099, 11.64], [10.303, 4.247, 6.259], [4.221, 5.457, 6.291], [9.867, 3.229, 10.038], [1.144, 0.057, 9.474], [6.878, 1.16, 11.038], [6.344, 4.804, 9.64], [3.804, 10.355, 8.151], [9.562, 1.664, 12.237], [2.442, 7.147, 5.813], [4.506, 8.368, 6.512], [0.769, 9.697, 8.149], [0.193, 8.203, 6.05], [6.649, 10.012, 10.988], [6.405, 9.652, 12.554], [7.91, 7.113, 8.213], [4.909, 0.551, 9.1], [3.789, 9.936, 13.164], [7.689, 4.542, 8.783], [4.569, 1.854, 10.028], [3.37, 6.848, 8.345], [5.58, 0.536, 15.366], [9.127, 6.889, 10.614], [10.303, 0.218, 12.192], [0.93, 6.293, 22.118], [0.922, 2.291, 20.55], [0.93, 4.816, 20.734], [4.428, 1.039, 22.13], [0.668, 3.23, 16.707], [2.681, 9.623, 16.965], [2.68, 5.142, 22.55], [0.782, 2.207, 18.402], [2.9, 4.105, 15.131], [9.623, 6.151, 18.415], [6.177, 3.702, 21.024], [6.18, 10.391, 22.557], [0.926, 1.036, 22.13], [7.926, 10.07, 20.736], [8.194, 8.918, 16.894], [4.924, 2.969, 16.757], [1.232, 0.454, 17.52], [4.394, 8.407, 16.784], [6.23, 4.645, 17.08], [6.191, 9.384, 16.642], [7.928, 6.292, 22.121], [4.424, 7.54, 20.543], [0.928, 10.071, 20.729], [9.717, 4.746, 16.831], [2.677, 2.333, 22.505], [7.923, 2.292, 20.545], [2.539, 3.252, 18.681], [9.951, 9.765, 17.413], [6.18, 7.582, 22.498], [7.927, 1.041, 22.129], [4.429, 10.067, 20.742], [2.678, 3.7, 21.029], [9.675, 3.483, 18.867], [6.582, 0.922, 17.548], [2.106, 9.653, 15.053], [0.606, 5.891, 12.472], [6.178, 8.954, 21.026], [9.677, 8.957, 21.015], [6.938, 6.427, 14.477], [2.679, 4.551, 16.995], [9.704, 8.652, 18.965], [4.428, 6.287, 22.125], [2.672, 7.585, 22.496], [9.67, 2.336, 22.506], [7.924, 7.542, 20.536], [1.019, 7.078, 18.471], [2.711, 8.641, 18.828], [9.679, 5.147, 22.548], [4.427, 4.816, 20.735], [6.277, 3.47, 18.898], [9.678, 7.587, 22.486], [4.434, 7.142, 18.446], [4.424, 2.288, 20.545], [2.676, 8.953, 21.021], [1.061, 5.74, 16.884], [2.722, 6.066, 18.756], [4.421, 5.622, 17.01], [6.217, 8.673, 18.66], [7.929, 7.299, 18.365], [9.679, 10.392, 22.546], [6.178, 5.141, 22.549], [9.42, 0.965, 18.295], [4.007, 0.629, 17.401], [7.884, 2.291, 18.454], [2.673, 10.39, 22.549], [6.284, 6.138, 18.602], [7.927, 4.819, 20.733], [0.93, 7.541, 20.532], [6.175, 2.333, 22.5], [9.676, 3.704, 21.029], [8.026, 3.473, 16.854], [0.889, 8.425, 16.971], [10.315, 7.796, 11.792], [4.937, 8.325, 12.868], [4.644, 6.136, 11.54], [5.261, 0.615, 13.462], [4.389, 4.418, 13.84], [4.275, 2.447, 18.738], [7.822, 6.097, 16.541], [10.041, 4.755, 14.78], [6.545, 8.347, 14.973], [3.981, 7.836, 11.255], [7.926, 9.129, 13.581], [1.18, 3.507, 14.711], [5.474, 6.487, 13.208], [6.101, 4.706, 15.032]]}, "structure_after_r2SCAN": {"cell_angstrom": [10.5, 10.5, 28.0], "elements": "O Si O O O Si Si Si Si O O Si O O Si O O Si O O O Si O O O O O Si Si Si O O O O O Si O Si O Si O O O Si Si O O O Si Si O O Si O Si O O O O O O Si O O Si O O O O O O Si Hf O O Hf O Hf O Hf O O Hf O Hf O O O O O Hf Hf Hf O O Hf O O O Hf O Hf O Hf O O O O Hf Hf Hf Hf O Hf O O O Hf O O O O O Hf O Hf O O O O Hf O O O O Hf O O O O O Hf O O Mg Mg Li Mg Mg Li O O O O Li Li O O", "tags": "00010110100001111010110111100011010001011100000110011110100001100101011122221121112222111111222122112222111122111222211221212211111221112122221111111111111111", "positions_angstrom": [[9.705, 2.914, 5.525], [5.353, 4.503, 6.936], [2.316, 9.972, 6.05], [6.192, 3.779, 10.867], [0.91, 6.389, 7.866], [9.865, 5.234, 13.294], [5.344, 1.033, 16.573], [0.956, 6.766, 6.266], [2.592, 8.455, 10.96], [6.154, 0.969, 8.132], [7.594, 1.298, 5.963], [10.492, 2.656, 8.676], [0.578, 3.699, 7.58], [7.626, 8.919, 10.194], [5.681, 2.27, 11.173], [1.568, 7.482, 10.13], [2.461, 9.934, 10.257], [9.18, 1.547, 6.302], [5.306, 9.862, 10.103], [6.654, 5.392, 6.557], [1.083, 3.329, 11.971], [2.246, 9.737, 13.455], [1.204, 1.643, 9.053], [1.247, 0.456, 13.011], [9.574, 9.386, 12.797], [5.133, 2.282, 12.686], [9.106, 4.154, 12.342], [7.882, 5.614, 7.562], [3.874, 9.891, 6.586], [2.011, 6.292, 9.051], [8.872, 6.486, 13.529], [6.458, 6.335, 10.189], [5.508, 2.968, 6.419], [1.724, 8.536, 12.407], [10.183, 0.298, 5.952], [0.75, 9.684, 6.515], [4.953, 0.424, 5.884], [7.828, 7.316, 9.855], [9.308, 1.839, 7.9], [1.858, 4.758, 11.684], [10.508, 10.35, 10.605], [3.312, 4.826, 12.28], [0.666, 5.363, 5.443], [6.073, 1.426, 6.566], [3.725, 6.947, 6.749], [9.153, 5.271, 6.718], [5.13, 4.514, 8.557], [1.947, 5.0, 10.034], [10.001, 3.025, 11.62], [10.303, 4.247, 6.259], [4.221, 5.457, 6.291], [9.84, 3.201, 10.031], [1.157, 0.051, 9.472], [6.892, 1.127, 11.03], [6.344, 4.796, 9.636], [3.804, 10.355, 8.151], [9.585, 1.606, 12.26], [2.442, 7.147, 5.813], [4.506, 8.368, 6.512], [0.769, 9.697, 8.149], [0.193, 8.203, 6.05], [6.674, 9.977, 10.945], [6.446, 9.558, 12.495], [7.91, 7.113, 8.213], [4.909, 0.551, 9.1], [3.811, 9.849, 13.134], [7.689, 4.542, 8.783], [4.568, 1.842, 10.035], [3.37, 6.848, 8.345], [5.721, 0.182, 15.247], [9.1, 6.861, 10.649], [10.33, 0.159, 12.205], [1.063, 5.8, 21.986], [1.055, 1.798, 20.418], [1.063, 4.323, 20.602], [4.561, 0.546, 21.998], [0.745, 2.749, 16.549], [2.814, 9.197, 16.883], [2.812, 4.649, 22.418], [0.89, 1.758, 18.26], [2.986, 3.62, 15.001], [9.745, 5.709, 18.27], [6.31, 3.209, 20.892], [6.313, 9.897, 22.425], [1.059, 0.542, 21.998], [8.059, 9.576, 20.604], [8.299, 8.492, 16.811], [5.026, 2.578, 16.617], [1.391, -0.063, 17.616], [4.52, 8.003, 16.668], [6.357, 4.25, 16.918], [6.309, 9.014, 16.572], [8.061, 5.798, 21.989], [4.558, 7.046, 20.411], [1.061, 9.578, 20.597], [9.846, 4.321, 16.7], [2.81, 1.839, 22.373], [8.056, 1.799, 20.413], [2.663, 2.778, 18.537], [10.102, 9.3, 17.258], [6.313, 7.089, 22.366], [8.06, 0.547, 21.997], [4.562, 9.574, 20.61], [2.811, 3.207, 20.897], [9.795, 3.03, 18.754], [6.686, 0.529, 17.444], [2.116, 9.467, 15.022], [0.707, 5.785, 12.444], [6.311, 8.461, 20.894], [9.81, 8.463, 20.883], [7.016, 6.15, 14.343], [2.836, 4.076, 16.865], [9.863, 8.206, 18.821], [4.562, 5.794, 21.993], [2.805, 7.092, 22.364], [9.803, 1.843, 22.374], [8.057, 7.049, 20.404], [1.163, 6.614, 18.336], [2.845, 8.162, 18.711], [9.812, 4.654, 22.416], [4.56, 4.322, 20.603], [6.4, 3.032, 18.754], [9.811, 7.094, 22.354], [4.549, 6.693, 18.317], [4.558, 1.795, 20.413], [2.81, 8.46, 20.889], [1.212, 5.255, 16.792], [2.862, 5.598, 18.654], [4.525, 5.211, 16.863], [6.337, 8.23, 18.562], [8.052, 6.864, 18.224], [9.812, 9.899, 22.414], [6.311, 4.647, 22.417], [9.523, 0.548, 18.003], [4.143, 0.216, 17.288], [8.019, 1.881, 18.312], [2.806, 9.897, 22.417], [6.401, 5.702, 18.459], [8.06, 4.326, 20.601], [1.063, 7.048, 20.4], [6.308, 1.84, 22.368], [9.809, 3.211, 20.897], [8.141, 3.074, 16.709], [1.056, 7.957, 16.82], [10.347, 7.705, 11.805], [5.012, 8.203, 12.833], [4.605, 6.027, 11.528], [5.319, 0.499, 13.404], [4.455, 3.995, 13.722], [4.399, 1.983, 18.625], [7.924, 5.707, 16.408], [10.192, 4.484, 14.684], [6.63, 8.057, 14.866], [3.968, 7.758, 11.245], [7.951, 8.889, 13.48], [1.263, 3.055, 14.575], [5.641, 6.361, 13.032], [6.156, 4.424, 14.868]]}, "run_times": ["melt and quench of 2 cells with the learned potential PET-MAD, 64 runs (158 atoms): 2,810 to 4,881 s each on 4 vCPUs (AMD EPYC, Intel Xeon).", "r²SCAN relaxation, 128 runs (158 atoms): 86 to 916 s each on 16 vCPUs (AMD EPYC, Intel Xeon).", "HSE06 single point, 4 runs (158 atoms): 367 to 1,049 s each on 16 vCPUs (AMD EPYC, Intel Xeon)."]}